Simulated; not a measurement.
{"material": "amorphous Sb₁₁Se₈₂S₇", "family": "infrared chalcogenide glasses", "design": {"base": "Se", "second": "S", "second_percent": 7, "third": "Sb", "third_percent": 11, "fourth": null, "fourth_percent": 0}, "nominal_atomic_percent": {"S": 7.0, "Sb": 11.0, "Se": 82.0}, "method": "One cell of this glass. A learned potential (a NEP) made a melt of about 100 atoms at 1400 K. The DFT code then cooled it on r²SCAN+rVV10's own forces, from 1200 to 300 K at 14 K/ps under 0.3 GPa, at Γ, with large-core PAW datasets, a cutoff of 300 eV, a smearing of 0.15 eV, steps of 7 fs and a loose convergence of the electrons. It then relaxed the atoms and the volume at 0 K, with its usual datasets. One cell's values scatter about the glass's. The load was chosen to bring six trial glasses near their measured densities when a learned potential cooled them. So fast a quench leaves more disorder than a real glass has, and the composition may really crystallise or unmix. The DFT code calculated the cells in r²SCAN+rVV10 at Γ, without spin. A cell counts as relaxed if no force is over 0.15 eV/Å. A learned potential proposes how the ions follow a strain or a field, and directions in which it slides are pinned. That can leave one cell's modulus a fifth too high. The moduli are Voigt's averages, an upper bound. Neighbours are counted within 0.4 Å of the sum of their covalent radii but not across four-membered rings, and their means are over the atoms. The mean bond length averages each kind of bond's median. The formation energy is from the elements' crystals, in the same build and at the same cutoff but on their own k-meshes, with no correction. The electrons' responses are plain r²SCAN's. ε∞ and the Born charges are by perturbation theory, on a shifted 2×2×2 mesh. The spectrum is the DFT code's, of independent electrons on a 2×2×2 mesh, with the empty bands raised by HSE06's shift. Tauc's line is fitted where α is 100,000 to 400,000 per cm. The index is at 1550 nm, from that spectrum alone. The index leaves out the defects' absorption, below the Tauc gap or under 0.25 eV in r²SCAN. From that cut up to the foot of the range of Tauc's fit, or to 0.2 eV above the cut if that is higher, ε₂ is capped by a curve of Tauc's form, (1 − cut/E)², which is scaled to meet the spectrum there, so that ε₂ falls to zero with no step. That shape is a choice. The cut, and the share of ε₂ that the cap keeps, are the whole glass's. A nearly gapless cell's index can be a fifth from the others'. In plain r²SCAN this cell's gap is 1.23 eV at Γ, but 0.88 eV on the spectrum's mesh, so a gap at Γ overstates its band gap.", "check_against_measurements": "None of these values has been checked against measurements.", "atoms_in_the_cell": {"S": 7, "Sb": 10, "Se": 80}, "density_g_per_cm3": 4.255, "youngs_modulus_gpa": null, "mean_coordination": 2.124, "mean_bond_length_angstrom": 2.419, "formation_energy_ev_per_atom": 0.023, "static_dielectric_constant": 11.69, "refractive_index": 2.679, "tauc_gap_ev": 1.523, "bulk_modulus_gpa": null, "shear_modulus_gpa": null, "electronic_dielectric_constant": 7.404, "hse06_gap_between_levels_at_gamma_ev": 1.689, "failures": [], "structure_relaxed_by_dft": {"cubic_cell_side_angstrom": 14.468, "positions_angstrom": {"S": [[6.796, 2.645, 14.431], [13.602, 6.402, 13.509], [12.887, 10.973, 2.222], [8.438, 12.412, 2.377], [5.015, 6.694, 3.972], [10.832, 2.13, 5.792], [11.182, 11.058, 3.361]], "Sb": [[2.858, 3.601, 3.146], [2.408, 14.11, 2.67], [14.252, 3.169, 14.404], [13.782, 3.685, 9.744], [0.661, 13.968, 12.888], [12.27, 7.314, 0.965], [6.852, 8.351, 3.833], [7.708, 6.05, 0.805], [8.934, 9.698, 0.751], [6.0, 0.816, 3.761]], "Se": [[13.85, 7.633, 8.973], [3.108, 5.2, 8.303], [5.318, 13.473, 9.556], [12.073, 6.788, 5.704], [1.419, 8.829, 11.755], [3.313, 12.53, 0.668], [13.912, 6.316, 4.254], [10.462, 2.352, 11.401], [9.621, 12.889, 10.776], [8.954, 13.431, 8.573], [7.116, 2.998, 10.903], [3.497, 2.799, 8.554], [10.101, 9.094, 3.119], [10.991, 12.079, 14.247], [4.331, 13.395, 4.331], [3.858, 5.689, 13.515], [4.055, 14.23, 7.751], [6.013, 11.16, 12.6], [2.18, 11.435, 9.165], [1.424, 2.011, 4.76], [1.015, 4.635, 1.721], [5.174, 6.214, 8.15], [9.299, 6.435, 7.358], [5.243, 2.871, 5.287], [8.464, 6.402, 3.289], [6.312, 12.718, 1.504], [2.832, 9.194, 13.589], [11.499, 0.958, 1.274], [3.24, 13.837, 13.196], [12.587, 3.435, 5.398], [5.887, 6.515, 10.411], [12.702, 11.183, 12.922], [11.649, 5.057, 2.147], [13.758, 2.075, 3.825], [7.643, 8.069, 6.7], [6.528, 8.602, 1.08], [3.261, 8.039, 3.782], [0.888, 11.434, 4.808], [7.39, 9.227, 12.49], [8.961, 9.806, 7.354], [7.073, 12.904, 13.743], [3.673, 1.656, 1.628], [13.722, 13.037, 5.136], [11.463, 4.372, 8.783], [0.286, 11.647, 13.991], [2.33, 4.912, 11.928], [1.194, 5.842, 5.749], [10.316, 10.649, 10.601], [14.222, 1.896, 7.892], [7.82, 5.256, 10.735], [0.666, 0.227, 9.265], [13.131, 13.58, 9.849], [6.965, 12.189, 8.475], [12.052, 7.746, 10.564], [4.081, 10.213, 9.87], [2.929, 12.207, 7.119], [6.089, 4.063, 1.51], [8.017, 14.419, 5.276], [9.199, 3.402, 4.992], [1.796, 2.774, 12.763], [2.612, 7.201, 0.332], [5.576, 2.574, 7.62], [2.233, 7.973, 5.875], [12.811, 2.011, 11.555], [10.013, 4.123, 0.662], [8.268, 4.405, 6.909], [0.107, 0.659, 0.716], [10.875, 14.377, 13.714], [5.525, 2.796, 12.591], [12.821, 8.529, 7.07], [9.565, 2.148, 1.903], [12.1, 12.064, 6.553], [14.297, 9.765, 3.389], [10.172, 7.668, 13.978], [12.241, 5.814, 11.858], [13.247, 11.648, 8.541], [8.377, 9.397, 10.243], [10.339, 2.319, 9.077], [8.046, 12.186, 4.526], [2.97, 8.149, 10.109]]}}, "notes_on_the_results": {"why_null": "Values of youngs_modulus_gpa, bulk_modulus_gpa and shear_modulus_gpa that aren't known to be sound are left out."}, "run_times": ["melt and quench on a learned NEP in LAMMPS, and an anneal on PET-MAD-S 1.6, of which only 4 hot melts are used here, 6 runs (97 to 104 atoms): 846 to 1,011 s each on 4 vCPUs (Intel Xeon).", "r²SCAN+rVV10 dynamics in the DFT code, for one of a quench's four stages, 16 runs (97 to 104 atoms): 258 to 425 s each on one H100.", "r²SCAN+rVV10 relaxation, 4 runs (97 to 104 atoms): 146 to 227 s each on 8 vCPUs (AMD EPYC, Intel Xeon).", "r²SCAN optical spectrum and HSE06 levels in the DFT code, 4 runs (97 to 104 atoms): 169 to 449 s each on 16 vCPUs (Intel Xeon).", "r²SCAN+rVV10 elastic constants in the DFT code, with the ions' moves proposed by the learned potential PET-MAD-S 1.6, 4 runs (97 to 104 atoms): 231 to 739 s each on 16 vCPUs (AMD EPYC, Intel Xeon).", "r²SCAN response to a field in the DFT code, 4 runs (97 to 104 atoms): 22 to 31 s each on one H100.", "r²SCAN+rVV10 force constants in the DFT code, along moves proposed by the learned potential PET-MAD-S 1.6, 4 runs (97 to 104 atoms): 220 to 482 s each on 16 vCPUs (Intel Xeon)."]}